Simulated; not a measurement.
{"step": "SiH3Cl* → SiH2Cl* + H*", "covered_by": "N(CH3)2*, 6 in the cell, or 3.9 a nm²", "face": "NbSi₂(10-12)", "about": "Part of a network of reactions for the thermal atomic layer deposition of NbSi2 on itself. The slab was cut from the crystal at rev-vdW-DF2's lattice (a = 4.810, c = 6.607 Å), and is 7.6 Å thick, with its lowest 52% of atoms held and Si outermost. In rev-vdW-DF2 it had the lowest surface energy, by only 1 to 3%, of 24 endings of 6 low-index faces that aren't polar, each in its smallest cell, at chemical potentials midway between those of the film's equilibria with its two neighbouring solids. In rev-vdW-DF2's tests of this slab with Cl, CO and an adatom, a finer k-mesh than the energies' moved an energy of adsorption by up to 0.006 eV (0.5%), a wider cell (where the site was the same) by 0.01 eV (1.0%), and more held layers by 0.03 eV (2.5%), where the percentages are of those energies' mean size.", "method": "Plane-wave PAW DFT in our DFT code. rev-vdW-DF2 made the structures and vibrations, from starts that learned potentials proposed, and r²SCAN+rVV10, optB88-vdW and RPBE are single points on those structures. optB88-vdW is close kin to rev-vdW-DF2, so their agreement shows little. RPBE has no dispersion, so it binds large fragments too weakly, to the slab and to each other. A star marks what is adsorbed. Energies are electronic, with no zero-point energy unless they say so. PET-MAD ran with D3 dispersion. The slab is Nb27Si60, with its lowest 45 atoms held, in a cell of 1.53 nm² by 25 Å, with a dipole correction. Its k-mesh is 2×2 shifted for structures and 3×3 shifted for energies, which are extrapolated from a Gaussian smearing of 0.2 eV. Each energy had a search for lower electronic states. rev-vdW-DF2's also tested for a magnet, and the other methods have spin only where it found one. In a bond or a structure the slab's atoms are marked (s) and the layer's (l), and z is from the slab's highest atom under the layer alone. Atoms count as bonded within 1.22 times the sum of their covalent radii plus 0.1 Å, and hollows of different stacking aren't told apart. Wavenumbers are with the slab held still, so by the reduced mass the stretch of a bond to one of its atoms is too low, by up to about half where that atom is much the lighter. The layer is held still too, so the stretch of a heavy atom's bond to one of its light atoms can be several times too low. The layer's copies are spectators, and whatever the equation names is added to them. Every structure has that same count, which stay whole on the slab but are arranged anew, and its energy is taken against the layer alone, as its own search arranged it, which needn't be the lowest way. What is added can squeeze the spectators into the rest of a small cell, which can cost more than on a wide face at this coverage. Only a metal atom that is added, bare or in a complex, may bond to spectators, and not if one of its ligands is their like. Any other bond to one counts as another species, and so as another step. Whether such a layer would form, or last at a process's temperature, isn't tested here. Each reactant and product is at its lowest found, in a cell of its own with the whole layer. But SiH3Cl* was sought by landing the free molecule, so a lower form may lie behind a barrier. A path may pass through such a form, and the values still count from the given one.", "the_layer_alone_in_rev-vdW-DF2": {"copies_by_their_bonds": {"N to 1 Nb and 1 Si": 3, "N to 1 Si": 3}}, "search": "The learned potential PET-MAD began 18 scans and 40 guesses with the bonds half made, tried tops in 64 further arrangements of the spectators, and refined the lowest. DFT tried 3 of its lowest paths, and a lower one may exist. Moves between sites, of the spectators too, are taken to be faster than the step.", "known_errors": ["Against 15 barriers of small molecules on Ru, Rh, Ir and NiAl, derived from measurements (three are those of functionals that match molecular beams, one of them RPBE), the mean absolute error was 0.41 eV (46% of the mean size) in rev-vdW-DF2, 0.50 (55%) in r²SCAN+rVV10, 0.35 (39%) in optB88-vdW and 0.16 (18%) in RPBE. On average rev-vdW-DF2 put the 7 from the gas 0.56 eV (77%) too low, the 5 splittings on the surface 0.29 eV (31%) too low and the 3 recombinations 0.28 eV (22%) too high. In rev-vdW-DF2, 29 differences between them of over 0.2 eV (0.87 on average) were 58% off, and 86% had the right sign. So rev-vdW-DF2 missed our pass mark (0.2 eV and 25%, with differences under 50% off and 85% right in sign). RPBE met it. Trends between faces are barely tested. No measured case had a halogen, a precursor or a large ligand, or was on Mo or a silicide.", "That check is of clean faces. Among spectators only two values were checked, water's binding among O on Ru and CO's barrier to burning among O on Rh (with 0.44 of a layer, against the measured 0.5), and the mean absolute error was 0.18 eV (20% of the mean size) in rev-vdW-DF2, 0.33 (37%) in r²SCAN+rVV10, 0.18 (21%) in optB88-vdW and 0.27 (30%) in RPBE. These are too few for a pass.", "A lower arrangement may exist. A fragment that is no step's reactant has seldom had such a start.", "Of 161 random states and tops on covered faces, a search twice as long from another seed found one lower by over 0.1 eV for 29 (18%), by 1.12 eV at most, and only a higher one for 25. It found one for 1 of the 2 that had none.", "In 14 random cases with no spin in the narrower cells, VASP's r²SCAN+rVV10 gave the saddles' heights over their two ends within 0.008 eV of this program's on average (1.0% of their mean size), and 0.04 eV at worst."], "outcome": "The top is a saddle that was converged on DFT's forces, with a negative curvature along its mode. DFT relaxations from its two sides gave the structures before and after it. Those could stop at 0.05 eV/Å, so either may be a shelf and no true minimum.", "top_above_the_reactants_eV": {"covered": {"r²SCAN+rVV10": 0.18, "optB88-vdW": 0.34, "RPBE": 0.7}, "clean": {"rev-vdW-DF2": 0.02, "r²SCAN+rVV10": 0.03, "optB88-vdW": 0.03, "RPBE": 0.02}}, "top_above_the_free_molecule_eV": {"covered": {"r²SCAN+rVV10": -0.16, "optB88-vdW": -0.08, "RPBE": 0.92, "signs": "differ, but only by RPBE's"}, "clean": {"rev-vdW-DF2": -0.98, "r²SCAN+rVV10": -1.01, "optB88-vdW": -0.81}}, "top_above_the_products_eV": {"covered": {"r²SCAN+rVV10": 1.15, "optB88-vdW": 0.87}, "clean": {"rev-vdW-DF2": 0.5, "r²SCAN+rVV10": 0.59, "optB88-vdW": 0.43, "RPBE": 0.47}}, "reaction_energy_eV": {"covered": {"rev-vdW-DF2": -0.84, "optB88-vdW": -0.53, "RPBE": -0.08, "signs": "agree"}, "clean": {"rev-vdW-DF2": -0.48, "r²SCAN+rVV10": -0.57, "optB88-vdW": -0.39, "RPBE": -0.44}}, "rise_of_the_top_from_the_clean_face_eV": {"r²SCAN+rVV10": 0.85, "optB88-vdW": 0.73, "RPBE": 1.11, "signs": "agree"}, "rates": {"about": "By transition-state theory, at kT/h over the highest in free energy of the top and the two sides, with no tunnelling, diffusion or count of equivalent paths. Where two fragments meet, a constant is per site, and is to be multiplied by both coverages. The adsorbate's atoms vibrate harmonically on a rigid slab, with imaginary modes and those under 50 cm⁻¹ raised to that, which understates the entropy of what is loosely bound. They leave out the layer's own vibrations and the entropy of its arrangements.", "°C": [200, 300, 400], "forward": {"rev-vdW-DF2_zero_point_change_to_the_top_eV": -0.09, "rev-vdW-DF2_prefactor_over_the_top_at_300_°C_per_s": "9.8e+10", "log10_rate_constant_per_s": {"rev-vdW-DF2": [10.6, 10.6, 10.7], "r²SCAN+rVV10": [10.1, 10.2, 10.3], "optB88-vdW": [8.3, 8.8, 9.1], "RPBE": [4.5, 5.6, 6.4], "range": [6.1, 5.0, 4.3], "range_without_RPBE": [2.3, 1.8, 1.6]}}, "backward": {"rev-vdW-DF2_zero_point_change_to_the_top_eV": -0.02, "rev-vdW-DF2_prefactor_over_the_top_at_300_°C_per_s": "2.0e+13", "log10_rate_constant_per_s": {"rev-vdW-DF2": [3.2, 5.0, 6.3], "r²SCAN+rVV10": [1.2, 3.4, 4.9], "optB88-vdW": [4.2, 5.9, 7.0], "RPBE": [5.1, 6.6, 7.6], "range": [3.9, 3.2, 2.7], "range_without_RPBE": [3.0, 2.5, 2.1]}}, "from_the_gas": {"about": "Of an ideal gas that is trapped at every collision, and then either leaves or takes this step, on 15 sites a nm². It assumes a free way to where the path begins, which may be a ready hole in the layer, so the real chance may be orders of magnitude lower.", "collisions_per_site_and_s_at_10_Pa": [9900.0, 9000.0, 8300.0], "log10_chance_per_collision_if_the_way_in_is_free": {"rev-vdW-DF2": [-1.8, -2.1, -2.2], "r²SCAN+rVV10": [-2.1, -2.3, -2.5], "optB88-vdW": [-2.9, -3.0, -3.1], "RPBE": [-13.6, -11.8, -10.6], "range": [11.8, 9.7, 8.4], "range_without_RPBE": [1.1, 0.9, 0.9]}}}, "in_rev-vdW-DF2": {"apart": {"SiH3Cl*": "it lies clear of the slab", "H*": "H to 1 Nb and 1 Si", "SiH2Cl*": "Si to 2 Nb and 2 Si; H to 1 Nb (×2)"}, "along_the_path": {"before": {"eV_against_the_top_on_the_structures_mesh": -0.02, "parting_Si1–H2_Å": 1.71, "bonded": "Si to 2 Nb and 1 Si; H to 1 Nb (×2)"}, "top": {"eV_against_the_top_on_the_structures_mesh": 0.0, "parting_Si1–H2_Å": 1.96, "bonded": "Si to 2 Nb and 1 Si; H to 1 Nb (×2)"}, "after": {"eV_against_the_top_on_the_structures_mesh": -0.3, "parting_Si1–H2_Å": 2.87, "bonded": "Si to 2 Nb and 1 Si; H to 1 Nb and 1 Si; H to 1 Nb"}}, "at_the_top": {"bonds_to_the_slab_Å": {"Si1–Nb(s)": [2.6, 2.74], "Si1–Si(s)": [2.65], "H2–Nb(s)": [1.86], "H3–Nb(s)": [1.9]}, "own_bonds_Å": {"Si1–H3": 1.72, "Si1–H4": 1.49, "Si1–Cl5": 2.17}, "bader_charge_e": -0.8, "bader_charges_e": {"Si1": 1.52, "H2": -0.38, "H3": -0.55, "H4": -0.64, "Cl5": -0.75}, "work_function_eV": {"the_layer_alone": 3.46, "with_it": 3.77}, "wavenumbers_cm-1": "349i 87 98 156 205 274 411 476 526 740 871 1104 1464 1524 2132", "to_the_nearest_spectators_Å": ["H3–H(l) 2.04", "H4–H(l) 2.08", "Cl5–H(l) 2.68"], "structure_Å": "Si1 0.00 0.00 0.97; H2 -0.44 1.84 0.45; H3 1.05 -1.37 0.99; H4 0.80 0.61 2.07; Cl5 -1.55 -0.66 2.34; Nb(s) -0.22 1.25 -1.30; Nb(s) 1.18 -1.63 -0.89; Si(s) 2.16 0.76 -0.36; H(l) 2.09 -2.25 2.50; H(l) 2.75 0.20 2.67; H(l) -2.36 -3.17 2.81"}}, "notes": ["SiH3Cl* is bound differently on the clean face (Si to 2 Nb and 1 Si; H to 1 Nb (×2)), so the two faces' values are of unlike states.", "In RPBE the reactant lies above the free molecule at this structure, so barriers and rates from that state mean little there."], "doubts": ["The barrier to getting through the layer from the gas has no estimate here, and may be what limits this step.", "Some of these results are doubtful; see the notes after them."], "notes_on_the_results": {"doubts": ["In rev-vdW-DF2 2 of 4 starts of SiH3Cl* didn't stay as they were. The lowest of those became SiH2Cl* + H*, 0.31 eV below the given state, which may be short-lived.", "In rev-vdW-DF2 1 of 4 starts of SiH3Cl* on the clean face didn't stay as they were. The lowest of those became SiH2Cl* + H*, 0.10 eV above the given state, which may be short-lived."]}, "run_times": ["a search for a fragment's layers with the learned potential PET-MAD (195 atoms): 8,173 s on 16 vCPUs (AMD EPYC).", "anneals by molecular dynamics, and relaxations with a learned potential, and not DFT (141 atoms): 118 s on one shared H100.", "relaxations with a learned potential, and not DFT (141 atoms): 2 s on one shared H100.", "rev-vdW-DF2 relaxation of a slab in our DFT code, 5 runs (141 atoms): 140 to 389 s each on 16 vCPUs (AMD EPYC).", "rev-vdW-DF2 single point on a slab in our DFT code, with a search for lower electronic states, 3 runs (141 to 146 atoms): 25 to 388 s each on 16 vCPUs (AMD EPYC).", "a search for a fragment's poses with the learned potential PET-MAD (92 atoms): 336 s on 16 vCPUs (AMD EPYC).", "a search for a step's saddles with the learned potential PET-MAD, 2 runs (92 to 146 atoms): 641 to 1,924 s each on 16 vCPUs (AMD EPYC, Intel Xeon).", "a search for a fragment's poses among spectators with the learned potential PET-MAD (146 atoms): 1,743 s on 16 vCPUs (Intel Xeon).", "rev-vdW-DF2 search for a saddle and its ends in our DFT code, with the learned potential PET-MAD choosing the steps (146 atoms): 990 s on 16 vCPUs (AMD EPYC).", "r²SCAN+rVV10 single point on a slab in our DFT code, with a search for lower electronic states, 2 runs (141 to 146 atoms): 127 to 207 s each on 16 vCPUs (AMD EPYC).", "optB88-vdW single point on a slab in our DFT code, with a search for lower electronic states, 2 runs (141 to 146 atoms): 62 to 76 s each on 16 vCPUs (AMD EPYC).", "RPBE single point on a slab in our DFT code, with a search for lower electronic states, 2 runs (141 to 146 atoms): 74 to 77 s each on 16 vCPUs (AMD EPYC, Intel Xeon).", "rev-vdW-DF2 force constants of an adsorbate by finite differences in our DFT code (146 atoms): 498 s on 16 vCPUs (AMD EPYC)."]}